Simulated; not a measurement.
{"formula": "AlCr2Se4", "space_group": "Fd-3m", "property": "surface energy and work function", "of": {"face": "(1 1 1)", "termination": "half a plane of Cr, with Al at 0.77 Å beneath it as cut"}, "method": {"name": "r²SCAN on a slab", "program": "dft", "known_error": "In our r²SCAN tests on four faces of Fe and Ni, work functions were 0.25 to 1.0 eV too low, and Fe's mean surface energy matched measurement; other magnets' are untested."}, "notes": ["The slab was started in the crystal's magnetic order, and no other was tried at the face.", "The surface stress is rough: in our test on one face of a metal, it went from 0.8 to 1.9 N/m with the mesh and the thickness.", "The moments are sizes, for each element's outermost atoms, however deep those lie. Each is within a sphere whose radius is about 0.4 of its atom's shortest bond, so a change in that bond at the face changes the value by that alone.", "The cut leaves half of one plane on each side, and a face that ends in a whole plane can have very different values.", "The cut breaks 6.1 Cr–Se (2.58 Å) and 4.1 Al–Se (2.43 Å) bonds per nm², for the two new faces together.", "The slab is bare and stoichiometric. A learned potential (PET-OMat) chose its cut and starting positions, from which r²SCAN relaxed it. A reconstruction may have been missed, and no other thickness was tried.", "The remaining notes are on the crystal's structure and ground state.", "Without a U, r²SCAN can turn an insulating sulfide or selenide with moments into a metal, as r²SCAN did GaV₄S₈ in our tests, though most such metals had no gap in HSE06 either.", "r²SCAN can give a metal moments that are too large, or that the real one lacks, and can choose the wrong order."], "caution": "Some of these results are doubtful; see the notes after them.", "structure": {"origin_choice": 2, "cell": {"a": 10.616}, "sites": [["Al", "8a", 0.125, 0.125, 0.125], ["Cr", "16d", 0.5, 0.5, 0.5], ["Se", "32e", 0.257, 0.257, 0.257]], "relaxed_in": "r²SCAN", "starting_structure": "a calculated one from the Alexandria database", "slab": {"atoms": 56, "thickness_A": 12.3, "surface_cell": {"a": 7.51, "b": 13.0, "gamma": 90.0}}}, "values": {"surface_energy_J_per_m2": 0.57, "work_function_eV": 4.33, "tensile_surface_stress_averaged_over_directions_N_per_m": 0.1, "outer_atoms_move_out_from_slab_middle_A": {"Cr": -0.34}, "moment_within_spheres_of_topmost_atoms_μB": {"Cr": 3.91}, "their_moment_within_spheres_in_the_crystal_μB": {"Cr": 3.28}}, "ground_state": {"method": "r²SCAN", "program": "dft", "energy_above_hull_meV_per_atom": 32, "magnetic_order": "ferromagnetic"}, "notes_on_the_results": {"notes": ["Relaxing forms new Al–Al bonds of 2.69 Å.", "It moves Al atoms by up to 1.7 Å, so the values are of a face that has rearranged, and may no longer end as it was cut.", "Another cut of this face gives 0.64 J/m², as the mean of its two sides."]}, "run_times": {"this_property": ["The learned potential PET-OMat, first guess at the structure, which DFT may not use (14 atoms): 9 s on 4 vCPUs (AMD EPYC).", "The learned potential PET-OMat, screening and relaxations of candidate slabs, 4 runs: from 1.8 min (at most 103 atoms, 1 face) to 2.6 min (at most 96 atoms, 7 faces) on 16 vCPUs, summing to 8.0 min.", "r²SCAN relaxation in a fixed cell, 5 runs (spin-polarised, cell with vacuum): from 71 s (28 atoms, 25 k-points, 5 steps) to 4.2 min (56 atoms, 15 k-points, 6 steps) on 16 vCPUs, summing to 11 min.", "r²SCAN single point, 10 runs (spin-polarised): from 43 s (14 atoms, 864 k-points) to 2.9 min (28 atoms, 440 k-points) on 16 vCPUs, summing to 18 min.", "Together these used 10 vCPU-hours.", "These runs were for 5 cuts of its faces together."]}}